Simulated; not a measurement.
{"formula": "Mn3Al9Si", "space_group": "P6_3/mmc", "property": "pair of antisites", "of": {"defect": "Al and Si on each other's sites", "charge": 0}, "method": {"name": "r²SCAN supercell, relaxed in a fixed cell", "program": "dft", "known_error": "It wasn't checked against measurement; in seven tests a larger cell changed it by up to 0.34 eV, and may change it by more where the two atoms aren't neighbours or leave their sites."}, "notes": ["Two nearby atoms of unlike elements, from among Al, Mn and Si, were exchanged in a ferromagnetic supercell of 78 atoms that repeats every 10.7 Å, and all atoms were relaxed in the fixed cell.", "An element's sites are numbered in the order in which the structure lists them.", "The remaining notes are on the crystal's structure and ground state.", "r²SCAN can give a metal moments that are too large, or that the real one lacks, and can choose the wrong order."], "structure": {"cell": {"a": 7.467, "c": 7.682}, "sites": [["Mn", "6h", 0.1166, 0.2332, 0.25], ["Al", "6h", 0.4573, 0.9146, 0.25], ["Al", "12k", 0.2025, 0.405, 0.5619], ["Si", "2a", 0, 0, 0]], "relaxed_in": "r²SCAN", "starting_structure": "a calculated one from the Materials Project"}, "values": {"energy_to_exchange_two_nearby_atoms_eV": 0.57}, "ground_state": {"method": "r²SCAN", "program": "dft", "energy_above_hull_meV_per_atom": 0, "magnetic_order": "ferromagnetic"}, "notes_on_the_results": {"notes": ["The cheapest pair is Al1–Si (4.23 Å), whose exchange takes 0.57 eV.", "The mean distance to the atoms that were nearest to each site goes from 2.44 to 2.33 Å with Si on Al1's site and from 2.55 to 2.58 Å with Al on Si's site.", "It changes the crystal's net moment by −0.15 μB.", "A learned potential (PET-OMat) gave DFT its first guesses, and found no other low minimum by pushing the atoms around this pair, leaving aside any in which it goes back. Also relaxed: Al2–Si (2.66 Å), 0.36 eV higher; Al1–Mn (2.44 Å), 0.44 eV higher; Al2–Mn (2.64 Å), 0.67 eV higher; Al2–Mn (2.70 Å), 0.72 eV higher. A further pair was relaxed only with that potential, which puts Mn–Si (2.44 Å) higher, though it can misrank them."]}, "run_times": {"this_property": ["The learned potential PET-OMat, relaxations of a supercell with an antisite pair (78 atoms, 6 defect positions): 30 s on 16 vCPUs (AMD EPYC).", "r²SCAN relaxation in a fixed cell, 8 runs (78 atoms, 3×3×3 k-mesh, spin-polarised): from 11 min (4 steps) to 23 min (8 steps) on 16 vCPUs, summing to 2.1 h.", "r²SCAN single point, 4 runs (spin-polarised): from 5.0 min to 9.2 min (both of those: 78 atoms, 3×3×3 k-mesh) on 16 vCPUs (AMD EPYC), summing to 26 min.", "r²SCAN single point (26 atoms, 81 k-points, spin-polarised): 32 s on 4 vCPUs (AMD EPYC).", "r²SCAN single point (78 atoms, 175 k-points, spin-polarised): 31 min on 32 vCPUs (Intel Xeon).", "Together these used 57 vCPU-hours.", "Its runs, timed or not, include those on the perfect crystal."]}}